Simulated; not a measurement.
{"property": "migration barrier of a dopant or an impurity", "host": "WS2", "host_structure": "bulk 2H", "guest": "In", "defect": "interstitial In", "charge": 1, "unpaired_electrons": 0, "choice_of_charge": "A rough first look in r²SCAN tried the charges +3 and +1. This one was taken as the lowest of those over part of the gap. It needn't be the stable one at a given Fermi level.", "definition": "The highest point of the lowest path that was found on which the guest can travel without end in at least one direction, counted from the defect's lowest form (a form is a relaxed local minimum), at a fixed charge and spin. As for diffusion in equilibrium, the path needn't pass through that form, though a guest that starts there has to get out of it first. The guest may take a host atom's site while that atom stays beside it (within 3.3 Å for the lowest form, unless the path has a lower one, and about 4.7 Å on the way, or 0.3 Å more in the larger cell). It leaves out the energy to form the defect, and any trapping at others.", "method": "Plane-wave PAW DFT in our DFT code, on the host's measured lattice (Schutte et al., 1987, doi:10.1016/0022-4596(87)90057-0), with the supercell fixed and all atoms free, but for one far atom in each layer, whose two coordinates along the layer were fixed to keep the layers in register. Forms were relaxed from many starts and joined by climbing-image elastic bands, in r²SCAN at 420 eV, in 72 sites with one mean-value k-point. The search then went on from its low forms and hops in 192 sites with one mean-value k-point. In all it took 62 relaxations and 32 bands in r²SCAN. r²SCAN's barrier is from single points on the deciding structures, at 520 eV with 2×2×2 k-points. HSE06's adds to each of those the change from r²SCAN to HSE06 in the 72-site cell, where both relaxed the forms and the bands. HSE06 had no search of its own. The barrier has no spin polarisation. Single points at 420 eV, with the searches' k-points, then tested the lowest form and the highest saddle against r²SCAN's triplet and, if that lay under 2.5 eV above, against a start with opposite spins. Warnings about magnetism can come from those. A charged cell has a uniform background, and no correction, which would nearly cancel in a barrier. There is no zero-point, thermal, spin–orbit or added dispersion term.", "known_errors": "Against measured barriers of interstitials, r²SCAN missed 13 in covalent semiconductors, mostly silicon, by 0.11 eV on average (at worst 0.75 too low); 5 of H, Li and He in TiO₂, SnO₂ and In₂O₃ by 0.42 eV on average (at worst 1.15 too low); and 10 loosely measured ones, most in nitrides, by 0.43 eV on average (at worst 1.15 too low). HSE06 did about as well. None was of a halogen or in HfO₂, ZrO₂ or Al₂O₃, and a measured barrier can include trapping or be along a harder direction. The search can miss a lower form or path. A second one, with other random starts and twice the effort, moved 3 of 97 barriers by over 0.1 eV. VASP, on the same structures, came within 0.02 eV of 18 r²SCAN barriers of closed-shell defects in hosts with a gap, on average, and 0.11 at worst.", "doubts": ["Some of these results are doubtful; see the notes after them."], "migration_barrier_eV": {"r2SCAN": 1.48, "HSE06": 1.44}, "r2SCAN_barrier_is_for_travel": "within the (0 0 1) plane", "directions": {"about": "These are r²SCAN's as relaxed, and those by extent count from form A. Directions and planes are in the conventional cell, and stand for their equivalents, which together may span more dimensions than one path does. All but the lowest had a lighter search, and so are upper bounds.", "r2SCAN_barriers_by_extent_of_travel_eV": {"within the (0 0 1) plane": 1.48}}, "path": {"about": "Structures and energies here are r²SCAN's as relaxed, before the final single points, and energies count from form A. A letter stands for all of a form's copies by symmetry, and a hop may be taken either way. Up to five of the lowest forms are listed, with those on the path. Other atoms than those named may lie well off their sites.", "forms": {"A": {"r2SCAN_energy_eV": 0.0, "is": "In between the sites. Nearest to the guest are 6 S at 2.57 Å."}, "B": {"r2SCAN_energy_eV": 2.35, "is": "In between the sites. Nearest to the guest are 4 S at 2.30 to 2.52 Å and 1 W at 2.74 Å."}}, "hops": [{"hop": 1, "between": ["A", "A"], "largest_moves": "In by 3.2 Å", "r2SCAN_energies_along_it_eV": [0.0, 0.21, 0.86, 1.48, 1.15, 0.43, 0.07, 0.0], "is_the_highest": true}], "a_sequence_of_hops_that_repeats": [1], "at_the_highest_saddle": "Nearest to the guest are 2 S at 2.37 to 2.38 Å and 4 S at 2.86 to 2.87 Å."}, "r2SCAN_as_relaxed_by_sites_in_the_supercell_eV": {"72": 1.76, "192": 1.48, "72, for the larger cell's form and saddle": 1.76}, "structures": {"about": "The cells are the host's measured ones. The atoms are those within 4.5 Å of the guest, in Å from it, as r²SCAN relaxed them. The saddle needn't lie beside the lowest form.", "space_group": "P6_3/mmc (194)", "conventional_cell_ang": [[3.153, 0.0, 0.0], [-1.577, 2.731, 0.0], [0.0, 0.0, 12.323]], "supercell_ang": [[12.612, 0.0, 0.0], [-6.306, 10.922, 0.0], [0.0, 0.0, 24.646]], "lowest_form": ["In 0.00 0.00 0.00", "S 0.00 1.88 1.75", "S 0.00 -1.88 -1.75", "S 1.63 0.94 -1.75", "S -1.63 0.94 -1.75", "S 1.63 -0.94 1.75", "S -1.63 -0.95 1.75", "W -1.59 0.91 3.27", "W 1.59 -0.92 -3.27", "W 0.00 1.83 -3.27", "W 1.59 0.91 3.27", "W 0.00 -1.84 3.27", "W -1.59 -0.92 -3.27", "S 3.14 1.81 1.66", "S -3.14 1.81 1.66", "S 3.14 -1.81 -1.65", "S 0.00 3.63 -1.65", "S -3.14 -1.81 -1.66", "S 0.00 -3.63 1.65"], "highest_saddle": ["In 0.00 0.00 0.00", "S 0.00 1.16 -2.07", "S 0.00 -1.17 2.07", "S 1.54 1.69 1.72", "S -1.55 1.69 1.72", "S -1.54 -1.71 -1.72", "S 1.55 -1.70 -1.72", "W 0.00 0.81 3.38", "W 0.00 -0.82 -3.38", "S -3.11 1.00 -1.74", "S 3.11 -1.01 1.73", "S 3.11 1.00 -1.74", "S -3.11 -1.01 1.73", "W -1.64 1.95 -3.43", "W 1.64 -1.96 3.43", "W 1.65 1.95 -3.43", "W -1.65 -1.96 3.43", "S -1.58 3.69 -1.75", "S 1.58 3.70 -1.75", "S 1.58 -3.71 1.75", "S -1.58 -3.71 1.75"]}, "notes_on_the_results": {"doubts": ["r²SCAN's barrier changed by -0.28 eV from the smaller supercell to the larger, so it may not be converged in the cell's size. The larger has twice as many layers but is only 15% wider, so the guest is hardly more dilute along them."]}, "warnings_in_any_run_including_those_set_aside": {"cutoff_below_recommended": "The cutoff of 420 eV is below the recommended 500 eV.", "changed_orbitals": "An atom's p, d or f electrons moved to other orbitals or atoms between two SCF runs.", "neb_end_point": "The last end point has a residual force of 0.0727 eV/Å, so the barrier from this end point is underestimated.", "neb_electronic_states": "The barrier may be based on energies from two different electronic states.", "gap_may_close": "The band gap may be spurious or overestimated because this calculation uses exact exchange with too few k-points.", "lost_moment": "An atom or the cell lost its initial magnetic moment."}, "run_times": ["a first look at one charge, with several r²SCAN relaxations side by side, in our DFT code (73 atoms): 273 s on 16 vCPUs (AMD EPYC).", "a stretch of the search, which is many r²SCAN relaxations and elastic bands, in our DFT code, 2 runs (73 to 193 atoms): 5,135 to 6,867 s each on 16 vCPUs (AMD EPYC).", "r²SCAN single point, in our DFT code, 2 runs (73 atoms): 18 to 20 s each on 16 vCPUs (AMD EPYC).", "r²SCAN single point, at the higher cutoff and on the finer mesh, in our DFT code, 2 runs (193 atoms): 219 to 235 s each on 16 vCPUs (AMD EPYC).", "relaxations in r²SCAN and then in HSE06, in our DFT code (73 atoms): 83 s on 16 vCPUs (AMD EPYC).", "elastic bands in r²SCAN and then in HSE06, with their ends' relaxations, in our DFT code (73 atoms): 450 s on 16 vCPUs (AMD EPYC).", "HSE06 single point, in our DFT code (73 atoms): 59 s on 16 vCPUs (AMD EPYC).", "r²SCAN single points that test a closed shell against spin-polarised states, in our DFT code (193 atoms): 598 s on 16 vCPUs (AMD EPYC).", "r²SCAN and HSE06 single points that test a closed shell against spin-polarised states, in our DFT code, 2 runs (73 atoms): 366 to 390 s each on 16 vCPUs (AMD EPYC)."]}